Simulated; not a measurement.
{"formula": "C4H6O6Zn", "space_group": "P2_1/c", "property": "band gap under pressure", "method": {"name": "r²SCAN+rVV10, from cells of slightly less and more volume with the shape and atoms relaxed, at 0 K", "program": "dft", "known_error": "In our tests of r²SCAN on nine mostly stiff crystals without moments, the gap's dE/d ln V was on average 1.0 eV from the measured one and its dE/dP 7 meV per GPa, though a soft crystal's error per GPa can be many times that."}, "notes": ["Its molecules, chains or layers are only weakly bound to one another, so the modulus, and any slope per GPa, is rough.", "The remaining notes are on the crystal's structure and ground state.", "The gap in r²SCAN+rVV10 is typically 20 to 30% too narrow, by our tests."], "structure": {"cell": {"a": 3.319, "b": 10.155, "c": 8.812, "beta": 95.94}, "sites": [["Zn", "2a", 0, 0, 0], ["H", "4e", 0.1684, 0.1308, 0.5645], ["H", "4e", 0.4478, 0.2084, 0.9231], ["H", "4e", 0.5248, 0.6773, 0.3923], ["C", "4e", 0.0854, 0.0558, 0.4794], ["C", "4e", 0.1627, 0.0804, 0.3191], ["O", "4e", 0.0524, 0.5084, 0.7234], ["O", "4e", 0.335, 0.1869, 0.288], ["O", "4e", 0.502, 0.1396, 0.0051]], "relaxed_in": "r²SCAN+rVV10", "starting_structure": "a measured one from the Crystallography Open Database"}, "values": {"gap_slope_with_pressure_meV_per_GPa": -77.2, "gap_slope_with_log_volume_eV": 2.44, "least_direct_gap_slope_with_log_volume_eV": 2.73, "hydrostatic_bulk_modulus_GPa": 31.6}, "ground_state": {"method": "r²SCAN+rVV10", "program": "dft", "energy_above_hull_meV_per_atom": 121, "band_gap_eV": 3.2, "magnetic_order": "none"}, "notes_on_the_results": {"notes": ["With 2% less and more volume (steps of 0.02 in ln V), and the shape and atoms relaxed, the pressure changes by +0.67 and −0.59 GPa, which is a bulk modulus of 31.6 GPa. Each 1% of volume changes a by 0.46%, b by 0.46% and c by 0.04%, and the angles too.", "The r²SCAN+rVV10 gap changes by −48 meV when squeezed and by +50 meV when stretched, so dE/d ln V is 2.44 eV and dE/dP is −77.2 meV per GPa.", "The least direct gap changes by −55 meV when squeezed and by +54 meV when stretched, so its dE/d ln V is 2.73 eV and its dE/dP is −86.3 meV per GPa."]}, "run_times": {"this_property": ["r²SCAN+rVV10 relaxation in a fixed cell, 9 runs (34 atoms, 132 k-points): from 13 s (3 steps) to 34 s (7 steps) on 16 vCPUs (AMD EPYC), summing to 3.1 min.", "r²SCAN+rVV10 single point with band energies, 3 runs (34 atoms, 40 k-points): from 7 s (bands at 42 k-points) to 10 s (bands at 87 k-points) on 16 vCPUs (AMD EPYC), summing to 26 s.", "Together these used 57 vCPU-minutes."]}}